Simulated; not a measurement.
{"formula": "PbSn2I6", "space_group": "R-3m", "property": "Mössbauer parameters", "of": {"nucleus": "119Sn"}, "method": {"name": "r²SCAN+rVV10", "program": "dft", "known_error": "In our tests its isomer shifts missed 27 measured ones by 0.12 mm/s on average, and its splittings were typically a quarter off, and too large for tin(II)."}, "notes": ["The parameters are for atoms at rest. Velocities are for the γ ray of 23.87 keV. The splitting has the sign of eQVzz, for the excited level's tabulated quadrupole moment Q of −132 mb (Stone, IAEA, INDC(NDS)-0833, 2021).", "The isomer shift is against CaSnO₃ or SnO₂, from the density at the nucleus by a straight line that is fitted to the measured shifts of 27 sites. How well it ranks similar crystals hasn't been tested.", "Spin–orbit coupling is left out, which can move the gradients at and beside Pb, Sn and I. In our tests it moved some heavy elements' by next to nothing, and Bi's in Bi₂Se₃ by over half.", "The remaining notes are on the crystal's structure and ground state.", "Without spin–orbit coupling, the gap in r²SCAN+rVV10 of a halide of Tl or Pb is typically about 10% too narrow.", "With spin–orbit coupling a gap in r²SCAN+rVV10 is usually too narrow, so it needn't be nearer the real one than the gap without."], "values": {"sites": {"Sn": {"isomer_shift_mm_per_s": 4.06, "quadrupole_splitting_mm_per_s": -0.07, "Vzz_1e21_V_per_m2": 0.84, "asymmetry": 0, "Vzz_axis": "along c"}}}, "structure": {"cell": {"a": 4.501, "c": 63.421}, "sites": [["Pb", "3a", 0, 0, 0], ["Sn", "6c", 0, 0, 0.4449], ["I", "6c", 0, 0, 0.0825], ["I", "6c", 0, 0, 0.1926], ["I", "6c", 0, 0, 0.3031]], "relaxed_in": "r²SCAN+rVV10", "starting_structure": "a calculated one, made by putting other elements into a structure from the Materials Project or the Crystallography Open Database and relaxing it with the learned potential PET-OMat"}, "ground_state": {"method": "r²SCAN+rVV10", "program": "dft", "energy_above_hull_meV_per_atom": 0, "magnetic_order": "none"}, "notes_on_the_results": {"notes": ["By Löwdin's projections, Sn's valence shell holds 1.98 s and 1.67 p electrons, of which the p orbital along the axis of Vzz holds 0.55 electrons, and the two across it 0.56 each on average. These counts move charge from anions to cations, so they compare only between sites with like neighbours, and to about 0.03 electron. In our tests an imbalance of under 0.2 electron followed the gradient poorly. In a few test crystals an s electron was worth about +3.6 mm/s of shift, and a p electron −0.4."]}, "run_times": {"this_property": ["r²SCAN+rVV10 single point with electric field gradients (9 atoms, 128 k-points): 38 s on 4 vCPUs (Intel Xeon).", "r²SCAN+rVV10 single point (9 atoms, 128 k-points): 49 s on 4 vCPUs (Intel Xeon).", "Together these used 5.8 vCPU-minutes."]}}